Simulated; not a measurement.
{"material": "amorphous Y₂O₃", "defect": "W in place of Y", "method": "These results are calculated by density functional theory, in the hybrid HSE06 unless a key names another functional. The film is modelled by 6 periodic cells, with no surface, which were chosen from 12 for a low energy and a wide gap. First the learned potential PET-MAD-S 1.6 quenched them from the melt at about 600 K/ps, with springs to keep hot anions from pairing. r²SCAN then aged each by keeping whichever of over 100 local disturbances lowered it, and r²SCAN+rVV10 relaxed it to zero stress. Plain r²SCAN then relaxed its atoms once more. Each site is a random Y atom of a cell. The film only relaxes about the defect, and isn't melted or annealed with it, so an impurity that was there during growth may be bonded otherwise. Our plane-wave PAW DFT code relaxed each charge at fixed volume and spin, first in r²SCAN (500 eV) from distorted starts and from the neighbouring charges' structures, and then in HSE06 (450 eV) from the best of those, at the k-point (¼, ¼, ¼), with Γ too for the band edges. Spin–orbit coupling and zero-point motion are left out. Charged cells have Kumagai and Oba's correction, and vertical levels that of Gake et al., both in our own code, with the film's dielectric constants from perturbation theory in r²SCAN, at Γ in one to three of its cells.", "known_error": "In our tests, mostly on vacancies, H and main-group guests in oxides and nitrides, a site's thermodynamic level in HSE06 moved by 0.05 eV in VASP at the same structures (root mean square), by 0.2 in a cell four times as large, and by 0.2 with 60% more starts, which moved a mean of six sites by 0.1. Most hardly moved, and a few by 1 eV or more. Those starts moved HSE06's vertical levels by 0.4 eV, and formation energies in both HSE06 and r²SCAN by 0.2, apart from two sites in Si₃N₄. Where we compared them, HSE06's gaps of such cells lay from about 1.5 eV under measured ones (SiO₂ and AlN) to about 1 over (Nb₂O₅), so whether a level near an edge is in a real film's gap isn't settled.", "check_against_measurements": "In HSE06, eleven vertical levels in amorphous oxides were 0.9 eV from measured absorption, photoemission and detrapping energies (root mean square), which misses our bar of 0.6, though an absorption also has the attraction that these leave out. The error in a change was 1.2 eV, against 2.1 for predicting none. HSE06's thermodynamic levels in two silicate glasses failed against redox potentials in melts: under 80% of pairs were in order, and changes were worse than predicting none. A melt compensates each charge and these cells don't, and the errors follow the defect's charge, by about 1 eV for each unit.", "definitions": "A level is the Fermi level at which two relaxed charges are equal in energy, whatever barrier lies between them. A vertical level keeps the atoms of its first charge, and has no attraction between electron and hole. Each method's edges are its own highest filled and lowest empty levels of the same cell with nothing added. They can be tail states, and they and the film's own traps can lie on the miscoordinated atoms that a fast quench leaves. U is the level at which a charge gains an electron less that at which it loses one. It is given only at sites where every carrier is on or beside the defect, and the spin on the W changes in both steps with no bond between anions made or broken, so its mean needn't be the difference of the mean levels. A carrier counts as spread if under about half of it lies in a sphere of 15 atoms' volume. So small a cell can't hold a shallow, hydrogen-like state. A state with no unpaired electron is spin-restricted. Each method has its own state of each charge, which is the lowest that it found, except that one with a spread carrier has to be 0.7 eV lower to count, and one with a carrier trapped elsewhere 0.5 eV. Charges that weren't tried can be lower, as the film itself can trap further carriers. A bond is any contact within 0.45 Å of the covalent radii's sum that no third atom bridges at over 80°. Formation energies have the Fermi level at the method's own valence edge, and exchange atoms with bcc W and hcp Y. They leave out what the glass itself gained, where undoing the defect shows a gain. If the W held all the change, its formal valence would be the charge plus 3. An atom's spin or share is that in its Voronoi cell.", "charges_tried": ["+3", "+2", "+1", "0", "−1"], "site": "4 of 6", "place_angstrom": [10.04, 7.06, 0.66], "bonds_of_the_Y_that_was_there_in_r2scan": "O at 2.08, O at 2.14, O at 2.20, O at 2.24, O at 2.38 Å", "the_host_cells_atoms_by_number_of_bonds_in_r2scan": {"O": {"3": 7, "4": 48, "5": 8}, "Y": {"5": 6, "6": 29, "7": 7}}, "structure_before_relaxing_made_from_the_r2scan_host": {"lattice_angstrom": [[11.594, -0.158, -0.03], [-0.158, 11.712, -0.091], [-0.03, -0.091, 11.628]], "positions_angstrom": {"O1": [4.39, 6.68, 3.9], "O2": [10.88, 5.79, 2.07], "O3": [1.93, 5.05, 7.48], "O4": [9.68, 0.1, 11.37], "O5": [0.72, 8.98, 9.62], "O6": [5.37, 1.79, 9.56], "O7": [0.29, 10.9, 3.52], "O8": [0.18, 8.76, 1.19], "O9": [7.73, 2.77, 11.01], "O10": [10.01, 2.57, 5.03], "O11": [1.14, 5.57, 4.32], "O12": [6.66, 1.87, 1.87], "O13": [0.48, 2.6, 2.66], "O14": [7.68, 0.02, 6.76], "O15": [8.54, 6.79, 9.41], "O16": [3.58, 3.66, 2.06], "O17": [2.38, 5.71, 10.26], "O18": [1.54, 11.53, 9.18], "O19": [6.56, 8.72, 9.88], "O20": [8.72, 8.84, 0.97], "O21": [1.76, 1.7, 5.58], "O22": [1.97, 10.77, 6.44], "O23": [4.76, 10.24, 6.23], "O24": [10.82, 11.15, 5.95], "O25": [6.28, 10.77, 0.53], "O26": [9.21, 3.2, 2.23], "O27": [9.63, 9.56, 9.36], "O28": [0.84, 0.33, 0.73], "O29": [6.23, 0.5, 4.26], "O30": [7.48, 0.05, 9.66], "O31": [5.68, 4.64, 11.5], "O32": [7.42, 6.74, 3.65], "O33": [5.56, 7.8, 0.81], "O34": [5.82, 6.02, 9.13], "O35": [4.19, 10.88, 9.27], "O36": [10.77, 8.25, 3.87], "O37": [3.43, 8.11, 9.63], "O38": [5.31, 9.52, 3.33], "O39": [3.22, 0.29, 3.03], "O40": [2.27, 8.83, 3.68], "O41": [8.28, 9.53, 3.79], "O42": [7.39, 3.72, 4.83], "O43": [11.19, 6.35, 10.61], "O44": [7.76, 6.03, 6.47], "O45": [10.81, 8.04, 6.69], "O46": [4.17, 4.03, 8.59], "O47": [10.67, 3.0, 10.52], "O48": [2.32, 2.97, 11.19], "O49": [10.62, 0.36, 8.65], "O50": [9.75, 0.49, 2.88], "O51": [7.94, 8.93, 6.53], "O52": [10.19, 5.5, 5.2], "O53": [8.29, 3.45, 8.44], "O54": [8.42, 5.64, 0.22], "O55": [2.51, 6.45, 1.53], "O56": [10.79, 5.18, 8.13], "O57": [5.07, 7.06, 6.66], "O58": [4.27, 4.22, 5.29], "O59": [1.73, 2.42, 8.47], "O60": [4.15, 0.89, 0.37], "O61": [2.11, 7.94, 6.68], "O62": [3.02, 9.3, 0.65], "O63": [4.23, 1.31, 7.05], "Y64": [3.68, 6.21, 8.37], "Y65": [5.33, 0.02, 2.38], "Y66": [9.11, 1.6, 9.6], "Y67": [3.55, 0.23, 5.35], "Y68": [3.92, 8.02, 2.21], "Y69": [0.77, 7.26, 2.89], "Y70": [1.0, 4.16, 9.49], "Y71": [9.22, 10.59, 7.34], "Y72": [4.72, 9.48, 10.86], "Y73": [3.13, 3.23, 6.86], "Y74": [3.54, 4.79, 0.21], "Y75": [6.14, 3.82, 9.36], "Y76": [6.92, 7.51, 7.88], "Y77": [3.85, 8.34, 5.41], "Y78": [7.03, 8.42, 2.4], "Y79": [6.1, 5.54, 5.08], "Y80": [0.47, 6.19, 6.41], "Y81": [2.49, 9.68, 8.36], "Y82": [11.37, 10.82, 10.29], "Y83": [10.52, 1.73, 1.11], "Y84": [9.99, 10.01, 2.58], "Y85": [6.73, 6.69, 10.93], "Y86": [9.45, 4.77, 9.9], "Y87": [1.67, 7.62, 11.09], "Y88": [0.85, 0.73, 7.45], "Y89": [3.23, 1.34, 9.87], "Y90": [11.47, 1.03, 4.34], "Y91": [8.06, 10.09, 10.83], "Y92": [10.78, 4.19, 3.5], "Y93": [8.01, 1.88, 3.8], "Y94": [0.48, 9.55, 5.36], "Y95": [1.67, 10.49, 1.93], "Y96": [2.44, 1.93, 1.51], "Y97": [6.29, 1.05, 11.37], "Y98": [8.94, 4.13, 6.38], "Y99": [6.71, 10.37, 5.14], "Y100": [7.39, 3.91, 1.21], "Y101": [3.11, 4.91, 3.69], "Y102": [10.52, 7.62, 8.84], "Y103": [9.03, 7.47, 5.1], "Y104": [5.82, 0.15, 8.03], "W105": [10.04, 7.06, 0.66]}}, "gap_in_hse06_ev": 5.15, "gap_in_r2scan_ev": 4.18, "levels": [{"charges": "+3/+2", "above_valence_edge_in_hse06_ev": 2.41, "below_conduction_edge_in_hse06_ev": 2.74, "above_valence_edge_in_r2scan_ev": 1.79}, {"charges": "+2/+1", "above_valence_edge_in_hse06_ev": 3.02, "below_conduction_edge_in_hse06_ev": 2.13, "above_valence_edge_in_r2scan_ev": 2.34}, {"charges": "+1/0", "above_valence_edge_in_hse06_ev": 4.0, "below_conduction_edge_in_hse06_ev": 1.15, "above_valence_edge_in_r2scan_ev": 3.23}, {"charges": "0/−1", "above_valence_edge_in_hse06_ev": 4.54, "below_conduction_edge_in_hse06_ev": 0.61, "above_valence_edge_in_r2scan_ev": 3.64}], "vertical_levels": [{"from_charge": "+3", "to_charge": "+2", "above_valence_edge_in_hse06_ev": 3.6, "below_conduction_edge_in_hse06_ev": 1.55}, {"from_charge": "+2", "to_charge": "+3", "above_valence_edge_in_hse06_ev": 1.26, "below_conduction_edge_in_hse06_ev": 3.89}, {"from_charge": "+2", "to_charge": "+1", "above_valence_edge_in_hse06_ev": 4.24, "below_conduction_edge_in_hse06_ev": 0.92}, {"from_charge": "+1", "to_charge": "+2", "above_valence_edge_in_hse06_ev": 1.82, "below_conduction_edge_in_hse06_ev": 3.34}, {"from_charge": "+1", "to_charge": "0", "above_valence_edge_in_hse06_ev": 5.24, "below_conduction_edge_in_hse06_ev": -0.09, "notes_on_hse06": ["Here it lies within the conduction band."]}, {"from_charge": "0", "to_charge": "+1", "above_valence_edge_in_hse06_ev": 2.51, "below_conduction_edge_in_hse06_ev": 2.64}, {"from_charge": "−1", "to_charge": "0", "above_valence_edge_in_hse06_ev": 3.51, "below_conduction_edge_in_hse06_ev": 1.64}], "u_by_charge_in_hse06_ev": {"+2": 0.62, "+1": 0.98, "0": 0.55}, "states_in_hse06": [{"charge": "+3", "unpaired_electrons": 0, "lowest_of_the_charges_tried_at_fermi_levels": "below 2.41 eV", "formation_energy_in_r2scan_ev": -1.09, "correction_included_in_hse06_ev": 0.97, "bonds_of_the_added_W": "O at 1.78, O at 1.79, O at 1.89, O at 1.91, O at 1.95 Å", "unpaired_electrons_tried_in_either_method": [0], "starts": {"HSE06": 1, "r²SCAN": 9}, "largest_force_ev_per_angstrom": 0.011, "relaxed_positions_of_atoms_that_moved_over_0.15_angstrom": {"O2": [10.59, 6.0, 2.08], "O8": [-0.2, 8.54, 1.19], "O20": [8.8, 8.5, 0.91], "O29": [6.4, 0.45, 4.17], "O43": [10.93, 6.51, 10.93], "O54": [8.6, 5.88, 0.37], "O56": [10.97, 5.39, 8.4], "Y95": [1.79, 10.62, 2.01]}}, {"charge": "+2", "unpaired_electrons": 1, "carriers": "on or beside the defect", "lowest_of_the_charges_tried_at_fermi_levels": "above 2.41 eV and below 3.02 eV", "formation_energy_in_r2scan_ev": 0.71, "correction_included_in_hse06_ev": 0.43, "bonds_of_the_added_W": "O at 1.79, O at 1.87, O at 1.93, O at 1.98, O at 2.08 Å", "atoms_with_most_spin": [{"atom": "W105", "spin": 0.71}], "unpaired_electrons_tried_in_either_method": [1], "starts": {"HSE06": 1, "r²SCAN": 11}, "largest_force_ev_per_angstrom": 0.009, "relaxed_positions_of_atoms_that_moved_over_0.15_angstrom": {"O2": [10.63, 5.95, 2.06], "O8": [-0.07, 8.61, 1.2], "O20": [8.79, 8.55, 0.89], "O29": [6.38, 0.44, 4.16], "O43": [10.96, 6.56, 10.9], "O54": [8.55, 5.83, 0.34], "O56": [10.98, 5.37, 8.39]}}, {"charge": "+1", "unpaired_electrons": 2, "carriers": "on or beside the defect", "lowest_of_the_charges_tried_at_fermi_levels": "above 3.02 eV and below 4.00 eV", "formation_energy_in_r2scan_ev": 3.05, "correction_included_in_hse06_ev": 0.11, "bonds_of_the_added_W": "O at 1.88, O at 1.88, O at 1.99, O at 2.08, O at 2.22 Å", "atoms_with_most_spin": [{"atom": "W105", "spin": 1.4}, {"atom": "O2", "spin": 0.12, "from_the_added_atom_angstrom": 1.9, "bonds": "W at 1.88, Y at 2.23, Y at 2.25 Å"}], "unpaired_electrons_tried_in_either_method": [0, 2], "starts": {"HSE06": 2, "r²SCAN": 13}, "largest_force_ev_per_angstrom": 0.023, "relaxed_positions_of_atoms_that_moved_over_0.15_angstrom": {"O2": [10.55, 5.92, 2.14], "O8": [0.02, 8.8, 1.2], "O20": [8.77, 8.63, 0.92], "O29": [6.36, 0.44, 4.16], "O43": [11.02, 6.57, 10.88], "O54": [8.54, 5.76, 0.32], "O56": [10.99, 5.37, 8.39], "O63": [4.33, 1.3, 6.93]}}, {"charge": "0", "unpaired_electrons": 3, "carriers": "on or beside the defect", "lowest_of_the_charges_tried_at_fermi_levels": "above 4.00 eV and below 4.54 eV", "formation_energy_in_r2scan_ev": 6.28, "bonds_of_the_added_W": "O at 2.02, O at 2.02, O at 2.03, O at 2.11, O at 2.22 Å", "atoms_with_most_spin": [{"atom": "W105", "spin": 2.07}, {"atom": "O43", "spin": 0.16, "from_the_added_atom_angstrom": 2.0, "bonds": "W at 2.03, Y at 2.35, Y at 2.37, Y at 2.38 Å"}, {"atom": "O2", "spin": 0.16, "from_the_added_atom_angstrom": 2.0, "bonds": "W at 2.02, Y at 2.15, Y at 2.20 Å"}, {"atom": "O8", "spin": 0.12, "from_the_added_atom_angstrom": 2.2, "bonds": "W at 2.22, Y at 2.35, Y at 2.43, Y at 2.50, Y at 2.71 Å"}], "other_minima": [{"uncorrected_energy_over_this_in_hse06_ev": 0.09, "unpaired_electrons": 1}, {"uncorrected_energy_over_this_in_hse06_ev": 0.43, "unpaired_electrons": 1}], "unpaired_electrons_tried_in_either_method": [1, 3], "starts": {"HSE06": 4, "r²SCAN": 17}, "largest_force_ev_per_angstrom": 0.04, "relaxed_positions_of_atoms_that_moved_over_0.15_angstrom": {"O2": [10.81, 5.81, 1.93], "O8": [0.02, 8.88, 1.21], "O29": [6.42, 0.43, 4.14], "O43": [11.14, 6.38, 10.86], "O46": [4.46, 4.16, 8.2], "O54": [8.51, 5.81, 0.36], "O56": [10.97, 5.3, 8.34], "O58": [4.2, 4.21, 5.15], "O59": [1.88, 2.38, 8.48], "O63": [4.34, 1.29, 6.87], "Y86": [9.56, 4.83, 10.07], "W105": [10.02, 7.23, 0.73]}}, {"charge": "−1", "unpaired_electrons": 2, "carriers": "on or beside the defect", "lowest_of_the_charges_tried_at_fermi_levels": "above 4.54 eV", "formation_energy_in_r2scan_ev": 9.92, "correction_included_in_hse06_ev": 0.08, "bonds_of_the_added_W": "O at 2.00, O at 2.10, O at 2.10, O at 2.16, O at 2.26 Å", "atoms_with_most_spin": [{"atom": "W105", "spin": 1.38}, {"atom": "O43", "spin": 0.11, "from_the_added_atom_angstrom": 2.1, "bonds": "W at 2.10, Y at 2.32, Y at 2.33, Y at 2.35 Å"}], "other_minima": [{"uncorrected_energy_over_this_in_hse06_ev": 0.01, "unpaired_electrons": 4, "carriers": "some trapped elsewhere in the film"}, {"uncorrected_energy_over_this_in_hse06_ev": 0.13, "unpaired_electrons": 0}, {"uncorrected_energy_over_this_in_hse06_ev": 0.44, "unpaired_electrons": 0}], "unpaired_electrons_tried_in_either_method": [0, 2, 4], "starts": {"HSE06": 6, "r²SCAN": 15}, "largest_force_ev_per_angstrom": 0.017, "relaxed_positions_of_atoms_that_moved_over_0.15_angstrom": {"O2": [10.8, 5.7, 1.84], "O6": [5.28, 1.95, 9.54], "O8": [0.02, 9.05, 1.11], "O11": [1.02, 5.68, 4.25], "O15": [8.48, 6.59, 9.32], "O29": [6.44, 0.41, 4.13], "O32": [7.37, 6.63, 3.76], "O34": [5.73, 6.15, 9.26], "O43": [11.23, 6.37, 10.85], "O46": [4.66, 4.25, 7.92], "O54": [8.5, 5.82, 0.43], "O56": [10.99, 5.29, 8.36], "O58": [4.14, 4.19, 5.05], "O59": [1.92, 2.4, 8.47], "O63": [4.36, 1.31, 6.82], "Y69": [0.53, 7.32, 2.72], "Y73": [3.23, 3.21, 6.74], "Y75": [6.25, 3.95, 9.26], "Y78": [7.03, 8.24, 2.47], "Y86": [9.61, 4.85, 10.18], "Y101": [2.99, 5.07, 3.59], "Y102": [10.47, 7.6, 9.0], "W105": [10.04, 7.3, 0.72]}}]}